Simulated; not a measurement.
{"material": "LaScO₃/Ba₀.₅Pb₀.₅Hf₀.₇₅Ti₀.₂₅O₃ on PrScO₃(001)", "family": "junctions of perovskite oxides", "design": {"substrate": "PrScO3", "face": "001", "first": "LaScO3", "second": "Ba0.5Pb0.5Hf0.75Ti0.25O3"}, "junction": "LaScO₃/Ba₀.₅Pb₀.₅Hf₀.₇₅Ti₀.₂₅O₃ on PrScO₃(001)", "structure": "perovskite", "substrate": "PrScO₃", "face": "(001)", "method": {"program": "dft", "version": "0.2.0 for most permittivities and relaxations of superlattices", "settings": "PAW at 520 eV. Each layer is relaxed in r²SCAN as a strained bulk crystal. Its band edges are those of a dielectric-dependent hybrid, which is PBE0 with its share of exact exchange set once to the inverse of the layer's electronic permittivity in r²SCAN. r²SCAN adds the shifts from a finer k-mesh and from spin–orbit coupling. The potentials at the atoms of an r²SCAN superlattice line up the two layers, whose middles are held while the interfaces relax, and the barriers are the mean of its two interfaces'."}, "check_against_measurements": {"summary": "The barrier for holes was compared with five measured junctions (Schafranek et al., 2011; Treske et al., 2015; Baniecki et al., 2017; Kim et al., 2019; Hoffmann et al., 2026), which are too few for a verdict. Two of the five are photoemission values that their authors think 0.3 and 0.4 eV too small, and two more junctions were left out since laboratories disagree. Its mean error was 0.58 eV in a value, more than the measured values' mean size of 0.34 eV, and 0.43 eV in a change between two junctions, which beats predicting no change (0.73 eV) only through one of the five. Two barriers calculated as 1.1 eV were measured as 0.16 and 0.30 eV, and one calculated as −0.54 eV as 0.15 eV. HSE06, which hadn't been chosen beforehand, did better on the same five, with 0.37 eV in a value and 0.16 eV in a change. The barrier for electrons did worse than predicting no change, with a mean error of 1.2 eV on six junctions, whose values were derived from valence offsets and gaps, or from tunnelling fits that their authors call underestimates (Kim et al., 2017 and 2019; Cho et al., 2021). Alloys and the gaps are unchecked.", "properties": {"barrier for holes": {"bar": "missed, with too few cases, an error in a change of 0.43 eV, against a bar of 0.35 and 0.73 for predicting no change, and an error in a value of 0.58 eV, against a bar of 0.17", "least_change_taken_as_resolved": "0.75 eV"}}, "failed": {"barrier for electrons": "an error in a change of 0.83 eV, against a bar of 0.13 and 0.27 for predicting no change"}}, "warnings": "An alloy is one small ordered cell, the interfaces are undoped, and the atoms don't vibrate. Whether a layer could be grown, or would relax its strain, separate or take another structure, is untested. Each bulk layer keeps a centre of inversion, so a ferroelectric is calculated unpolarised. The superlattice's free planes can polarise. In five junctions with a titanate, barring their moves in the plane changed the r²SCAN line-up by up to 0.05 eV. Relaxed in the DFT code's r²SCAN, eleven alloys' lattice constants lay from 0.1% below to 0.8% above the interpolated ones, so an alloy's strains can be out by that much. Two B cations in equal amounts are in rock-salt order, whose gap may be far from a random alloy's. The layers share an AO plane at one interface and a BO₂ plane at the other, and the barriers are the mean of the two. Those planes leave no charge even where the cations' valences differ, so any electron gas is left out.", "definitions": "The barrier for electrons is the second layer's conduction edge less the first's, and that for holes is the first's valence edge less the second's. Of the four methods, the last is the result, and the only one that the check against measurements speaks of. The substrate only sets the lattice in the plane. Strain is positive under tension, against a lattice that in an alloy is interpolated linearly between calculated ones.", "barriers_from_the_first_layer_into_the_second_eV": {"r²SCAN": {"electrons": -1.549, "holes": -0.24}, "HSE06": {"electrons": -1.782, "holes": -0.486}, "dielectric-dependent hybrid": {"electrons": -1.854, "holes": -0.607}, "that hybrid with spin–orbit coupling": {"electrons": -1.884, "holes": -0.601}}, "calculated_alignment": "straddling (type I)", "layers": [{"material": "LaScO₃", "is_an_ordered_model_of_an_alloy": false, "strains_along_the_cell_vectors_in_the_plane_percent": [-0.44, -0.44], "principal_strains_in_the_plane_percent": [-0.44, -0.44], "strain_along_the_growth_percent": 0.24, "mean_bonds_A": {"Sc–O": 2.1}, "mean_B_O_B_angles_degrees": {"in the plane": 149.2, "across the plane": 148.1}, "electronic_permittivity_r2scan": 4.64, "share_of_exact_exchange": 0.216, "orbitals_of_the_edges_r2scan": {"valence": {"O 2p": 0.96, "La 5p": 0.011, "La 5d": 0.019, "La 4f": 0.006}, "conduction": {"O 2p": 0.023, "Sc 3d": 0.63, "La 5d": 0.101, "La 4f": 0.246}}, "gap_eV": {"r²SCAN": 4.45, "HSE06": 5.788, "dielectric-dependent hybrid": 6.184, "that hybrid with spin–orbit coupling": 6.182}, "structure_before_relaxing_A": {"symbols": ["O", "O", "O", "O", "O", "O", "O", "O", "O", "O", "O", "O", "Sc", "Sc", "Sc", "Sc", "La", "La", "La", "La"], "cell": [[5.708, 0.0, 0.0], [0.0, 5.708, 0.0], [0.0, 0.0, 8.128286]], "positions": [[1.2843, 1.5697, -0.203224], [4.1383, 1.2843, 0.203224], [1.5697, 4.4237, -0.203224], [4.4237, 4.1383, 0.203224], [0.285376, 0.0, 2.032071], [2.568624, 2.854, 2.032071], [1.2843, 1.5697, 4.267367], [4.1383, 1.2843, 3.860918], [1.5697, 4.4237, 4.267367], [4.4237, 4.1383, 3.860918], [-0.285376, 0.0, 6.096214], [3.139376, 2.854, 6.096214], [0.0, 0.0, 0.0], [2.854, 2.854, 0.0], [0.0, 0.0, 4.064143], [2.854, 2.854, 4.064143], [2.854, 0.0, 2.032071], [0.0, 2.854, 2.032071], [2.854, 0.0, 6.096214], [0.0, 2.854, 6.096214]]}, "structure_after_relaxing_A": {"symbols": ["O", "O", "O", "O", "O", "O", "O", "O", "O", "O", "O", "O", "Sc", "Sc", "Sc", "Sc", "La", "La", "La", "La"], "cell": [[5.708, 0.0, 0.0], [0.0, 5.708, 0.0], [0.0, 0.0, 8.126679]], "positions": [[1.174889, 1.684904, 7.70245], [4.028889, 1.169096, 0.424229], [1.679111, 4.538904, 7.70245], [4.533111, 4.023096, 0.424229], [0.555713, 0.16863, 2.03167], [2.298287, 3.02263, 2.03167], [1.174889, 1.684904, 4.487568], [4.028889, 1.169096, 3.639111], [1.679111, 4.538904, 4.487568], [4.533111, 4.023096, 3.639111], [5.152287, -0.16863, 6.095009], [3.409713, 2.68537, 6.095009], [0.0, -0.0, -0.0], [2.854, 2.854, -0.0], [0.0, -0.0, 4.063339], [2.854, 2.854, 4.063339], [2.910232, -0.225683, 2.03167], [-0.056232, 2.628317, 2.03167], [2.797768, 0.225683, 6.095009], [0.056232, 3.079683, 6.095009]]}}, {"material": "Ba₀.₅Pb₀.₅Hf₀.₇₅Ti₀.₂₅O₃", "is_an_ordered_model_of_an_alloy": true, "strains_along_the_cell_vectors_in_the_plane_percent": [-1.54, -1.54], "principal_strains_in_the_plane_percent": [-1.54, -1.54], "strain_along_the_growth_percent": 1.68, "mean_bonds_A": {"Hf–O": 2.076, "Ti–O": 1.986}, "mean_B_O_B_angles_degrees": {"in the plane": 167.6, "across the plane": 172.6}, "electronic_permittivity_r2scan": 5.38, "share_of_exact_exchange": 0.186, "orbitals_of_the_edges_r2scan": {"valence": {"O 2p": 0.776, "Pb 6s": 0.215}, "conduction": {"O 2p": 0.016, "Hf 5d": 0.215, "Ti 3d": 0.748, "Pb 6p": 0.015}}, "gap_eV": {"r²SCAN": 2.661, "HSE06": 3.52, "dielectric-dependent hybrid": 3.723, "that hybrid with spin–orbit coupling": 3.696}, "structure_before_relaxing_A": {"symbols": ["O", "O", "O", "O", "O", "O", "O", "O", "O", "O", "O", "O", "Hf", "Hf", "Hf", "Ti", "Ba", "Pb", "Ba", "Pb"], "cell": [[5.708, 0.0, 0.0], [0.0, 5.708, 0.0], [0.0, 0.0, 8.274457]], "positions": [[1.2843, 1.5697, -0.206866], [4.1383, 1.2843, 0.206866], [1.5697, 4.4237, -0.206866], [4.4237, 4.1383, 0.206866], [0.285393, 0.0, 2.068614], [2.568607, 2.854, 2.068614], [1.2843, 1.5697, 4.344095], [4.1383, 1.2843, 3.930362], [1.5697, 4.4237, 4.344095], [4.4237, 4.1383, 3.930362], [-0.285393, 0.0, 6.205843], [3.139393, 2.854, 6.205843], [0.0, 0.0, 0.0], [2.854, 2.854, 0.0], [0.0, 0.0, 4.137229], [2.854, 2.854, 4.137229], [2.854, 0.0, 2.068614], [0.0, 2.854, 2.068614], [2.854, 0.0, 6.205843], [0.0, 2.854, 6.205843]]}, "structure_after_relaxing_A": {"symbols": ["O", "O", "O", "O", "O", "O", "O", "O", "O", "O", "O", "O", "Hf", "Hf", "Hf", "Ti", "Ba", "Pb", "Ba", "Pb"], "cell": [[5.708, 0.0, 0.0], [0.0, 5.708, 0.0], [-0.012286, -0.017543, 8.335901]], "positions": [[1.149216, 1.677419, 8.251175], [4.023096, 1.171605, -0.000259], [1.672617, 4.518852, 8.33616], [4.546498, 4.013038, 0.084726], [0.054616, 0.106676, 2.092692], [2.712721, 2.804574, 2.136479], [1.498778, 1.423466, 4.234828], [4.266823, 1.494117, 4.162839], [1.428891, 4.196339, 4.173062], [4.196936, 4.266991, 4.101072], [5.641098, -0.124219, 6.243209], [2.982993, 2.885883, 6.199422], [-0.0, 0.0, -0.0], [2.854, 2.854, 0.0], [-0.006143, -0.008772, 4.16795], [2.847857, 2.845228, 4.16795], [2.876398, -0.021846, 2.14783], [0.144694, 2.774288, 2.12635], [2.819316, 0.004302, 6.188071], [-0.156981, 2.916168, 6.209551]]}}], "superlattice": {"thicknesses_A": {"Ba₀.₅Pb₀.₅Hf₀.₇₅Ti₀.₂₅O₃": 22.9, "LaScO₃": 26.4}, "atoms_held": [1, 3, 6, 8, 11, 14, 17, 20, 23, 26, 29, 31, 34, 36, 39, 42, 45, 48, 51, 53, 56, 59, 63, 66, 70, 73, 76, 79, 82, 85, 89, 92, 95, 98, 102, 105, 108, 111, 115, 118], "structure_before_relaxing_A": {"symbols": ["O", "O", "O", "O", "O", "O", "O", "O", "O", "O", "O", "O", "O", "O", "O", "O", "O", "O", "O", "O", "O", "O", "O", "O", "O", "O", "O", "O", "O", "O", "O", "O", "O", "Hf", "Hf", "Hf", "Hf", "Hf", "Hf", "Hf", "Hf", "Ti", "Ti", "Ti", "Ba", "Ba", "Ba", "Pb", "Pb", "Pb", "Ba", "Ba", "Pb", "Pb", "Pb", "O", "O", "O", "O", "O", "O", "O", "O", "O", "O", "O", "O", "O", "O", "O", "O", "O", "O", "O", "O", "O", "O", "O", "O", "O", "O", "O", "O", "O", "O", "O", "O", "O", "O", "O", "O", "O", "O", "O", "Sc", "Sc", "Sc", "Sc", "Sc", "Sc", "Sc", "Sc", "Sc", "Sc", "Sc", "Sc", "Sc", "La", "La", "La", "La", "La", "La", "La", "La", "La", "La", "La", "La", "La"], "cell": [[5.708, 0.0, 0.0], [0.0, 5.708, 0.0], [-0.033786, -0.048243, 49.335434]], "positions": [[1.127716, 1.646719, 49.250709], [1.149216, 1.677419, 8.251175], [1.13693, 1.659876, 16.587076], [4.01081, 1.154062, 8.335642], [3.998524, 1.136519, 16.671543], [1.684903, 4.536395, 0.000259], [1.672617, 4.518852, 8.33616], [1.660331, 4.501309, 16.672061], [4.534212, 3.995495, 8.420627], [4.521926, 3.977952, 16.756528], [0.054616, 0.106676, 2.092692], [0.04233, 0.089133, 10.428593], [0.030044, 0.07159, 18.764494], [2.712721, 2.804574, 2.136479], [2.700435, 2.787031, 10.47238], [2.688149, 2.769488, 18.808281], [1.498778, 1.423466, 4.234828], [1.486492, 1.405923, 12.570729], [1.474206, 1.38838, 20.90663], [4.266823, 1.494117, 4.162839], [4.254537, 1.476574, 12.49874], [4.242251, 1.459031, 20.834641], [1.428891, 4.196339, 4.173062], [1.416605, 4.178796, 12.508963], [1.404319, 4.161253, 20.844864], [4.196936, 4.266991, 4.101072], [4.18465, 4.249448, 12.436973], [4.172364, 4.231905, 20.772874], [5.641098, 5.583781, 6.243209], [5.628812, 5.566238, 14.57911], [2.982993, 2.885883, 6.199422], [2.970707, 2.86834, 14.535323], [2.958421, 2.850797, 22.871224], [0.0, 0.0, 0.0], [5.695714, 5.690457, 8.335901], [5.683428, 5.672914, 16.671802], [2.841714, 2.836457, 8.335901], [2.829428, 2.818914, 16.671802], [5.701857, 5.699228, 4.16795], [5.689571, 5.681685, 12.503851], [5.677285, 5.664142, 20.839752], [2.847857, 2.845228, 4.16795], [2.835571, 2.827685, 12.503851], [2.823285, 2.810142, 20.839752], [2.876398, 5.686154, 2.14783], [2.864112, 5.668611, 10.483731], [2.851826, 5.651068, 18.819632], [0.144694, 2.774288, 2.12635], [0.132408, 2.756745, 10.462251], [0.120122, 2.739202, 18.798152], [2.819316, 0.004302, 6.188071], [2.80703, -0.013241, 14.523972], [5.551019, 2.916168, 6.209551], [5.538733, 2.898625, 14.545452], [5.526447, 2.881082, 22.881353], [1.141103, 1.636661, 24.531169], [1.141103, 1.636661, 32.657848], [1.141103, 1.636661, 40.784527], [3.995102, 1.120853, 25.379627], [3.995102, 1.120853, 33.506306], [3.995102, 1.120853, 41.632985], [4.028889, 1.169096, 0.424229], [1.645324, 4.490661, 24.531169], [1.645324, 4.490661, 32.657848], [1.645324, 4.490661, 40.784527], [4.499324, 3.974853, 25.379627], [4.499324, 3.974853, 33.506306], [4.499324, 3.974853, 41.632985], [4.533111, 4.023096, 0.424229], [0.521927, 0.120387, 26.987068], [0.521927, 0.120387, 35.113747], [0.521927, 0.120387, 43.240426], [2.2645, 2.974387, 26.987068], [2.2645, 2.974387, 35.113747], [2.2645, 2.974387, 43.240426], [1.141103, 1.636661, 29.442966], [1.141103, 1.636661, 37.569645], [1.141102, 1.636661, 45.696324], [3.995103, 1.120853, 28.594509], [3.995102, 1.120853, 36.721188], [3.995103, 1.120853, 44.847867], [1.645324, 4.490661, 29.442966], [1.645324, 4.490661, 37.569645], [1.645324, 4.490661, 45.696324], [4.499324, 3.974853, 28.594509], [4.499324, 3.974853, 36.721188], [4.499324, 3.974853, 44.847867], [5.1185, 5.491127, 22.923728], [5.118501, 5.491127, 31.050407], [5.1185, 5.491127, 39.177086], [5.118501, 5.491127, 47.303765], [3.375926, 2.637127, 31.050407], [3.375926, 2.637127, 39.177086], [3.375926, 2.637127, 47.303765], [5.674214, 5.659757, 24.955398], [5.674214, 5.659757, 33.082077], [5.674214, 5.659757, 41.208756], [2.820214, 2.805757, 24.955398], [2.820214, 2.805757, 33.082077], [2.820213, 2.805757, 41.208756], [2.854, 2.854, 0.0], [5.674214, 5.659757, 29.018737], [5.674214, 5.659757, 37.145416], [5.674214, 5.659757, 45.272095], [2.820213, 2.805757, 29.018737], [2.820213, 2.805757, 37.145416], [2.820213, 2.805757, 45.272095], [2.876445, 5.434074, 26.987068], [2.876446, 5.434074, 35.113747], [2.876445, 5.434074, 43.240426], [5.617982, 2.580074, 26.987068], [5.617982, 2.580074, 35.113747], [5.617982, 2.580074, 43.240426], [2.763981, 0.17744, 22.923728], [2.763981, 0.17744, 31.050407], [2.763981, 0.17744, 39.177086], [2.763982, 0.17744, 47.303765], [0.022446, 3.03144, 31.050407], [0.022446, 3.03144, 39.177086], [0.022446, 3.03144, 47.303765]]}, "structure_after_relaxing_A": {"symbols": ["O", "O", "O", "O", "O", "O", "O", "O", "O", "O", "O", "O", "O", "O", "O", "O", "O", "O", "O", "O", "O", "O", "O", "O", "O", "O", "O", "O", "O", "O", "O", "O", "O", "Hf", "Hf", "Hf", "Hf", "Hf", "Hf", "Hf", "Hf", "Ti", "Ti", "Ti", "Ba", "Ba", "Ba", "Pb", "Pb", "Pb", "Ba", "Ba", "Pb", "Pb", "Pb", "O", "O", "O", "O", "O", "O", "O", "O", "O", "O", "O", "O", "O", "O", "O", "O", "O", "O", "O", "O", "O", "O", "O", "O", "O", "O", "O", "O", "O", "O", "O", "O", "O", "O", "O", "O", "O", "O", "O", "Sc", "Sc", "Sc", "Sc", "Sc", "Sc", "Sc", "Sc", "Sc", "Sc", "Sc", "Sc", "Sc", "La", "La", "La", "La", "La", "La", "La", "La", "La", "La", "La", "La", "La"], "cell": [[5.708, 0.0, 0.0], [0.0, 5.708, 0.0], [-0.033786, -0.048243, 49.335434]], "positions": [[1.187606, 1.550195, 48.899243], [1.149216, 1.677419, 8.251175], [1.107711, 1.675873, 16.569001], [4.01081, 1.154062, 8.335642], [3.996463, 1.145469, 16.701573], [1.6223, 4.504573, -0.399585], [1.672617, 4.518852, 8.33616], [1.649842, 4.505144, 16.641241], [4.534212, 3.995495, 8.420627], [4.495425, 3.99638, 16.79955], [0.129033, -0.035505, 2.078301], [0.04233, 0.089133, 10.428593], [0.109168, 0.101358, 18.786696], [2.869046, 2.834976, 2.189324], [2.700435, 2.787031, 10.47238], [2.552066, 2.773802, 18.81039], [1.525059, 1.41426, 4.246376], [1.486492, 1.405923, 12.570729], [1.395874, 1.443118, 21.139172], [4.26951, 1.444293, 4.134195], [4.254537, 1.476574, 12.49874], [4.127778, 1.35382, 20.728123], [1.504438, 4.234276, 4.211321], [1.416605, 4.178796, 12.508963], [1.541705, 4.327261, 21.115315], [4.300765, 4.209126, 4.05496], [4.18465, 4.249448, 12.436973], [4.238584, 4.168759, 20.672496], [5.633647, 5.560982, 6.238595], [5.628812, 5.566238, 14.57911], [3.038607, 2.891932, 6.207463], [2.970707, 2.86834, 14.535323], [3.130384, 2.726894, 22.806363], [-0.043288, 0.033187, 0.012328], [5.695714, 5.690457, 8.335901], [5.682504, 5.664437, 16.678483], [2.841714, 2.836457, 8.335901], [2.815755, 2.817517, 16.687001], [5.699316, 5.732486, 4.168853], [5.689571, 5.681685, 12.503851], [5.687327, 5.645906, 20.885025], [2.747801, 2.847005, 4.133835], [2.835571, 2.827685, 12.503851], [2.944784, 2.823408, 20.924484], [2.831059, 5.692454, 2.136586], [2.864112, 5.668611, 10.483731], [2.855854, 5.62719, 18.827501], [-0.339526, 2.939911, 2.202615], [0.132408, 2.756745, 10.462251], [0.139996, 2.676106, 18.74762], [2.821808, 0.008409, 6.197392], [2.80703, -0.013241, 14.523972], [5.47746, 2.946368, 6.214219], [5.538733, 2.898625, 14.545452], [5.834501, 2.802621, 22.92449], [1.221002, 1.590388, 24.58568], [1.141103, 1.636661, 32.657848], [1.139578, 1.635509, 40.780464], [4.029611, 1.123162, 25.286452], [3.995102, 1.120853, 33.506306], [3.992903, 1.123792, 41.634011], [3.994652, 1.14033, 0.090918], [1.757762, 4.554792, 24.579016], [1.645324, 4.490661, 32.657848], [1.641039, 4.491073, 40.782138], [4.510036, 3.993573, 25.391481], [4.499324, 3.974853, 33.506306], [4.493063, 3.978547, 41.633447], [4.562814, 3.991309, 0.182956], [0.527699, 0.110981, 26.97546], [0.521927, 0.120387, 35.113747], [0.512908, 0.1241, 43.230431], [2.29004, 2.968063, 26.965847], [2.2645, 2.974387, 35.113747], [2.254812, 2.973865, 43.228162], [1.154765, 1.634193, 29.429596], [1.141103, 1.636661, 37.569645], [1.115029, 1.640885, 45.680239], [4.013039, 1.123137, 28.567561], [3.995102, 1.120853, 36.721188], [3.972236, 1.107481, 44.870824], [1.657193, 4.486433, 29.43508], [1.645324, 4.490661, 37.569645], [1.63964, 4.500682, 45.659407], [4.518956, 3.966971, 28.583668], [4.499324, 3.974853, 36.721188], [4.494437, 3.966595, 44.851568], [5.231151, 5.681756, 22.886208], [5.123558, 5.490864, 31.043308], [5.1185, 5.491127, 39.177086], [5.169271, 5.49224, 47.288383], [3.382337, 2.633004, 31.0442], [3.375926, 2.637127, 39.177086], [3.306296, 2.688029, 47.276958], [5.723283, 5.614807, 24.94333], [5.674214, 5.659757, 33.082077], [5.669782, 5.661443, 41.201695], [2.847881, 2.810861, 24.942871], [2.820214, 2.805757, 33.082077], [2.816432, 2.806435, 41.203777], [2.852398, 2.873315, 0.000238], [5.68487, 5.654546, 29.006343], [5.674214, 5.659757, 37.145416], [5.677845, 5.652438, 45.245799], [2.837449, 2.807107, 29.004941], [2.820213, 2.805757, 37.145416], [2.792917, 2.809676, 45.261887], [2.897702, 5.442626, 26.943668], [2.876446, 5.434074, 35.113747], [2.869782, 5.432857, 43.236751], [5.641983, 2.568524, 26.967721], [5.617982, 2.580074, 35.113747], [5.609884, 2.581403, 43.237926], [2.82777, 0.12253, 22.918336], [2.767201, 0.176023, 31.042626], [2.763981, 0.17744, 39.177086], [2.769607, 0.179749, 47.283283], [0.030677, 3.029205, 31.037857], [0.022446, 3.03144, 39.177086], [-0.028806, 3.007474, 47.305111]]}}, "run_times": ["r²SCAN relaxation of a strained layer in the DFT code, 4 runs (20 atoms): 29 to 118 s each on 16 vCPUs (AMD EPYC, Intel Xeon).", "r²SCAN bands and permittivity of a strained layer in the DFT code, 2 runs (20 atoms): 74 to 131 s each on 16 vCPUs (AMD EPYC).", "r²SCAN, HSE06, dielectric-dependent hybrid and spin–orbit levels of a strained layer in the DFT code, 2 runs (20 atoms): 205 to 429 s each on 16 vCPUs (AMD EPYC, Intel Xeon).", "r²SCAN relaxation of the superlattice (120 atoms): 256 s on 16 vCPUs (AMD EPYC)."]}